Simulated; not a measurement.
{"formula": "RbGaAs", "space_group": "C2/m", "property": "relaxed structure and formation energy", "method": {"name": "r²SCAN+rVV10", "program": "dft"}, "notes": ["A learned potential took the relaxation's first steps, and DFT finished it. No distortion of lower symmetry was looked for, except any that an order of spins or orbitals brings, so the crystal may be unstable against one.", "The hull is built from a list of measured and predicted phases of these elements, in the same method. Most of those were relaxed by a learned potential and then loosely by DFT, which in a few left the potential's cell as it was.", "The formation energy is relative to bcc Rb, α-Ga and grey As.", "Our list of phases has no other structure of this formula, so none was compared."], "caution": "Some of these results are doubtful; see the notes after them.", "structure": {"cell": {"a": 10.703, "b": 4.155, "c": 7.836, "beta": 99.11}, "sites": [["Rb", "4i", 0.1188, 0, 0.333], ["Ga", "4i", 0.3837, 0, 0.0378], ["As", "4i", 0.1818, 0, 0.8083]], "relaxed_in": "r²SCAN+rVV10", "before_relaxation": {"source": "a calculated one from the Alexandria database", "space_group": "C2/m", "cell": {"a": 10.864, "b": 4.254, "c": 8.017, "beta": 99.12}, "sites": [["Rb", "4i", 0.1199, 0, 0.3291], ["Ga", "4i", 0.3826, 0, 0.0379], ["As", "4i", 0.1814, 0, 0.8092]]}}, "values": {"formation_energy_eV_per_atom": -0.514, "energy_above_hull_meV_per_atom": 24, "cohesive_energy_eV_per_atom": 2.82, "band_gap_eV": 0.55, "gap_is_direct": false, "least_direct_gap_eV": 0.89, "density_g_per_cm3": 4.44, "volume_Å3_per_atom": 28.67, "magnetic_order": "none", "dimensions_of_bonding": 3, "is_polar": false, "nearest_neighbours_Å": {"Ga–As": 2.55, "Rb–As": 3.23}, "neighbours": {"Rb": "4 As (1 at 3.23, 2 at 3.29 and 1 at 3.68 Å) and 2 Ga at 3.57 Å [RbAs₄, with angles of 78, 108, 111 and 123°; 1 more As at 4.27 Å]", "Ga": "3 As (2 at 2.55 and 1 at 2.58 Å) and 1 Ga at 2.65 Å [GaAs₃, with angles of 94 and 109°]", "As": "3 Ga (2 at 2.55 and 1 at 2.58 Å) and 4 Rb (1 at 3.23, 2 at 3.29 and 1 at 3.68 Å)"}, "shortest_distances_of_other_pairs_Å": {"Rb–Rb": 3.93}, "lowest_mixture_of_other_formulas": [{"formula": "Rb3Ga3As4", "space_group": "Pnna", "share_of_atoms": 0.625, "formation_energy_eV_per_atom": -0.587, "structure_is_by_analogy": true}, {"formula": "Rb3Ga2As2", "space_group": "Immm", "share_of_atoms": 0.292, "formation_energy_eV_per_atom": -0.521, "structure_is_from": "Alexandria"}, {"formula": "RbGa3", "space_group": "I-4m2", "share_of_atoms": 0.083, "formation_energy_eV_per_atom": -0.231, "structure_is_from": "the Materials Project"}], "energy_above_that_mixture_meV_per_atom": 24}, "notes_on_the_results": {"notes": ["With a gap as narrow as this crystal's, r²SCAN+rVV10 can put the wrong valley lowest, as it does in Ge.", "Through its 3 As, Ga shares edges with 2 Ga, and corners with 2 Ga (Ga–As–Ga 109°). That count leaves out Rb.", "The strongest bonds, judged by their lengths, form a three-dimensional network, which would be layers without the Rb–As bonds of 3.68 Å or more.", "The relaxed crystal is itself among the listed phases, one from Alexandria.", "No moments survive from a start with parallel spins.", "The band gap is indirect, from a point near k = (1, 0.07, 0) to a point near k = (0.6, 0, −0.17). The least direct gap lies at a point near k = (0.76, 0, −0.13). Here k is in the reciprocal axes of the conventional cell.", "At its size, the gap in r²SCAN+rVV10 is typically 20 to 40% too narrow, by our tests, and can be under half the real one."], "on_the_method": {"known_error": "On compounds with a large volume per atom in our tests, it missed measured formation enthalpies by 0.06 eV per atom and volumes by 1.7% on average. Its competing phases and elements may have used any of our builds. Put on one zero, their energies agreed within 0.13 meV per atom in nine of ten, but about one magnetic run in fifty ended in another state."}}, "run_times": {"relaxation_and_ground_state": ["The learned potential PET-MAD, first guess at the structure, which DFT may not use (6 atoms): 15 s on 4 vCPUs (AMD EPYC).", "r²SCAN+rVV10 single point, 2 runs (6 atoms): 8 s (60 k-points, spin-polarised) and 10 s (225 k-points) on 4 vCPUs (AMD EPYC).", "r²SCAN+rVV10 relaxation (6 atoms, 108 k-points, 6 steps): 6 s on 16 vCPUs (AMD EPYC).", "r²SCAN+rVV10 single point with band energies (6 atoms, 162 k-points, bands at 238 k-points): 10 s on 16 vCPUs (AMD EPYC).", "r²SCAN+rVV10 single point with band energies, 2 runs (6 atoms, 162 k-points): 8 s (bands at 40 k-points) and 8 s (bands at 11 k-points) on 4 vCPUs (AMD EPYC).", "Together these used 7.5 vCPU-minutes."]}}